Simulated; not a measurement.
{"formula": "C5H4BF3N2O3", "space_group": "Pca2_1", "property": "orbital make-up of the electronic states", "method": {"name": "r²SCAN+rVV10, with Löwdin's projections of the states", "program": "our DFT code", "known_error": "In our tests on 61 crystals, our DFT code and VASP agreed within 0.05 eV on a centre and 1 point on a share nine times in ten, but another choice of orbitals often changes a share by 10 to 60% of itself, and typically moves a centre by 0.1 eV, or by 0.3 for an early metal's d and 0.7 for a metal's p."}, "notes": ["Our DFT code projects the states on free atoms' orbitals, made orthogonal by Löwdin's method, and our own script averages over energy, so counts and shares are approximate.", "A shell's centre is the mean energy of the middle 80% of its filled states, over all its element's atoms, and its marks are the means around their 10% and 90% points. Its count includes its share of the bonds, so a formally empty shell has one too.", "What a shell has below the lowest energy that is counted, as in the 2s bands of N, O and F, is left out, so its count can be short.", "Energies are from the valence-band top, and states are counted down to −12 eV. A shell may have gaps between its marks, so its centre is a mean and needn't be a level. Weight in a distant band can pull a mark far out, and the centre too.", "The shares of the highest filled and the lowest empty state are means over any states that are degenerate with them. Those within 0.3 eV can differ, since a flatter band nearby can outweigh that state.", "The rest of the states lies in shells that aren't named, such as most elements' outer s, or in no orbital, as between the atoms.", "The remaining notes are on the crystal's structure and ground state.", "In a crystal of molecules, the gap in r²SCAN+rVV10 was typically 35 to 45% narrower than by G₀W₀ in our tests."], "values": {"filled_shells": {"C 2p": {"electrons_per_atom": 2.7, "centre_eV": -4.14, "lower_mark_eV": -8.8, "upper_mark_eV": -0.3}, "H 1s": {"electrons_per_atom": 0.7, "centre_eV": -5.13, "lower_mark_eV": -9.1, "upper_mark_eV": -2.9}, "B 2p": {"electrons_per_atom": 0.8, "centre_eV": -5.31, "lower_mark_eV": -7.9, "upper_mark_eV": -3.2}, "O 2p": {"electrons_per_atom": 4.4, "centre_eV": -2.46, "lower_mark_eV": -7.5, "upper_mark_eV": -0.1}, "N 2p": {"electrons_per_atom": 2.3, "centre_eV": -6.4, "lower_mark_eV": -9.7, "upper_mark_eV": -2.4}, "F 2p": {"electrons_per_atom": 5.6, "centre_eV": -2.98, "lower_mark_eV": -5.7, "upper_mark_eV": -1.4}}, "shares_within_0.3_eV_of_the_valence_band_top_percent": {"O 2p": 59, "C 2p": 33, "F 2p": 3, "N 2p": 3, "the rest": 2}, "shares_within_0.3_eV_of_the_conduction_band_bottom_percent": {"O 2p": 38, "C 2p": 30, "N 2p": 29, "the rest": 3}, "shares_of_the_highest_filled_state_percent": {"O 2p": 61, "C 2p": 22, "N 2p": 9, "F 2p": 5, "the rest": 2}, "shares_of_the_lowest_empty_state_percent": {"O 2p": 37, "C 2p": 33, "N 2p": 27, "the rest": 2}}, "structure": {"cell": {"a": 11.717, "b": 5.923, "c": 11.099}, "sites": [["C", "4a", 0.0105, 0.0771, 0], ["C", "4a", 0.0288, 0.7171, 0.4603], ["C", "4a", 0.0301, 0.3866, 0.8679], ["C", "4a", 0.1281, 0.2961, 0.8179], ["C", "4a", 0.165, 0.0916, 0.8619], ["H", "4a", 0.0298, 1.0222, 0.5694], ["H", "4a", 0.1042, 0.6427, 0.4996], ["H", "4a", 0.1744, 0.3799, 0.7464], ["H", "4a", 0.2395, 0.0024, 0.8298], ["B", "4a", 0.1951, 0.7631, 0.1043], ["O", "4a", 0.0361, 0.6861, 0.7357], ["O", "4a", 0.1006, 0.3224, 0.3671], ["O", "4a", 0.1378, 0.7788, 0.9813], ["N", "4a", 0.0152, 0.4001, 0.3195], ["N", "4a", 0.1047, 0.9887, 0.9492], ["F", "4a", 0.1161, 0.7991, 0.1955], ["F", "4a", 0.2201, 0.9264, 0.6092], ["F", "4a", 0.2368, 0.5452, 0.1056]], "relaxed_in": "r²SCAN+rVV10", "starting_structure": "a measured one from the Crystallography Open Database"}, "ground_state": {"method": "r²SCAN+rVV10", "program": "our DFT code", "energy_above_hull_meV_per_atom": 459, "magnetic_order": "none"}, "run_times": {"this_property": ["Our DFT code, r²SCAN+rVV10 single point with density of states (72 atoms, 45 k-points, 250-point k-mesh for the density of states): 9.1 min on 16 vCPUs (Intel Xeon)."]}}